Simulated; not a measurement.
{"series": "The cleavage of fcc Cu", "what_changes": "the plane", "about": "These values are gathered from the members' own records, and the series may have further members that aren't given here. A pair of members is compared in the methods that have both. The methods disagree on it if two put it in opposite orders, each by more than any stated margin, and it's otherwise too close to tell if one is within that margin. Signs are counted likewise. A percentage is null where the mean size is within the margin. Agreement between methods doesn't show that they're right.", "quantities": [{"quantity": "the lowest relaxed work of separation, in J/m²", "methods_and_checks": ["The work of separation is the energy to part the crystal at a cut, per unit area, and so is the sum of the two new faces' energies. The rigid one moves the two sides apart with no atom relaxed, and the traction is its slope with the opening. r²SCAN relaxed a member in VASP 6.6.1 (a patched build), and any other functional is a single point on its structures, strained to its own lattice but for HSE06 and r²SCAN+rVV10. The main method missed its check against published measurements, most of them taken from abstracts or at second hand: Griffith's toughness was off by 64% (1.3 MPa√m) at the median of 12 measured planes of metallic crystals, and too low in 9, as plastic flow adds to the real one, and the order was right in 60% of the pairs whose measurements differ by over 30%. The plane of lowest toughness was one that is seen to cleave most readily in 36 of 47 crystals."], "members": [{"member": "(1 1 1)", "r2SCAN": 3.14, "PBEsol": 3.29, "RPBE": 2.23, "r2SCAN+rVV10": 3.72}, {"member": "(1 0 0)", "r2SCAN": 3.49, "PBEsol": 3.65, "RPBE": 2.49, "r2SCAN+rVV10": 4.08}, {"member": "(1 1 0)", "r2SCAN": 3.66, "PBEsol": 3.84, "RPBE": 2.63, "r2SCAN+rVV10": 4.26}, {"member": "(3 1 1)", "r2SCAN": 3.7, "PBEsol": 3.87, "RPBE": 2.64, "r2SCAN+rVV10": 4.3}, {"member": "(2 1 0)", "r2SCAN": 3.81, "PBEsol": 4.0, "RPBE": 2.74, "r2SCAN+rVV10": 4.41}, {"member": "(2 1 1)", "r2SCAN": 3.59, "PBEsol": 3.76, "RPBE": 2.56, "r2SCAN+rVV10": 4.19}, {"member": "(3 1 0)", "r2SCAN": 3.79, "PBEsol": 3.98, "RPBE": 2.73, "r2SCAN+rVV10": 4.4}], "agreement": {"margin": 0.03, "all methods": {"on_each_member's_sign": {"agree": 7, "disagree": 0}, "on_each_pair's_order": {"agree": 19, "disagree": 0, "too_close_to_tell": 2}}, "PBEsol against r2SCAN": {"on_each_member's_sign": {"agree": 7, "disagree": 0}, "on_each_pair's_order": {"agree": 19, "disagree": 0, "too_close_to_tell": 2}, "mean_difference": 0.173, "mean_absolute_difference_as_percent_of_the_mean_size": 4.8, "mean_absolute_difference_in_changes_between_members_as_percent_of_their_mean_size": 7.0}, "RPBE against r2SCAN": {"on_each_member's_sign": {"agree": 7, "disagree": 0}, "on_each_pair's_order": {"agree": 19, "disagree": 0, "too_close_to_tell": 2}, "mean_difference": -1.02, "mean_absolute_difference_as_percent_of_the_mean_size": 28.4, "mean_absolute_difference_in_changes_between_members_as_percent_of_their_mean_size": 23.2}, "r2SCAN+rVV10 against r2SCAN": {"on_each_member's_sign": {"agree": 7, "disagree": 0}, "on_each_pair's_order": {"agree": 20, "disagree": 0, "too_close_to_tell": 1}, "mean_difference": 0.597, "mean_absolute_difference_as_percent_of_the_mean_size": 16.6, "mean_absolute_difference_in_changes_between_members_as_percent_of_their_mean_size": 4.0}}}, {"quantity": "the rigid work of separation, in J/m²", "methods_and_checks": ["The work of separation is the energy to part the crystal at a cut, per unit area, and so is the sum of the two new faces' energies. The rigid one moves the two sides apart with no atom relaxed, and the traction is its slope with the opening. r²SCAN relaxed a member in VASP 6.6.1 (a patched build), and any other functional is a single point on its structures, strained to its own lattice but for HSE06 and r²SCAN+rVV10. The main method missed its check against published measurements, most of them taken from abstracts or at second hand: Griffith's toughness was off by 64% (1.3 MPa√m) at the median of 12 measured planes of metallic crystals, and too low in 9, as plastic flow adds to the real one, and the order was right in 60% of the pairs whose measurements differ by over 30%. The plane of lowest toughness was one that is seen to cleave most readily in 36 of 47 crystals."], "members": [{"member": "(1 1 1)", "r2SCAN": 3.15, "PBEsol": 3.29, "RPBE": 2.23, "r2SCAN+rVV10": 3.74}, {"member": "(1 0 0)", "r2SCAN": 3.52, "PBEsol": 3.68, "RPBE": 2.51, "r2SCAN+rVV10": 4.12}, {"member": "(1 1 0)", "r2SCAN": 3.77, "PBEsol": 3.95, "RPBE": 2.71, "r2SCAN+rVV10": 4.38}, {"member": "(3 1 1)", "r2SCAN": 3.81, "PBEsol": 3.98, "RPBE": 2.72, "r2SCAN+rVV10": 4.42}, {"member": "(2 1 0)", "r2SCAN": 3.94, "PBEsol": 4.13, "RPBE": 2.84, "r2SCAN+rVV10": 4.55}, {"member": "(2 1 1)", "r2SCAN": 3.68, "PBEsol": 3.85, "RPBE": 2.62, "r2SCAN+rVV10": 4.3}, {"member": "(3 1 0)", "r2SCAN": 3.91, "PBEsol": 4.09, "RPBE": 2.81, "r2SCAN+rVV10": 4.53}], "agreement": {"margin": 0.03, "all methods": {"on_each_member's_sign": {"agree": 7, "disagree": 0}, "on_each_pair's_order": {"agree": 19, "disagree": 0, "too_close_to_tell": 2}}, "PBEsol against r2SCAN": {"on_each_member's_sign": {"agree": 7, "disagree": 0}, "on_each_pair's_order": {"agree": 19, "disagree": 0, "too_close_to_tell": 2}, "mean_difference": 0.17, "mean_absolute_difference_as_percent_of_the_mean_size": 4.6, "mean_absolute_difference_in_changes_between_members_as_percent_of_their_mean_size": 6.1}, "RPBE against r2SCAN": {"on_each_member's_sign": {"agree": 7, "disagree": 0}, "on_each_pair's_order": {"agree": 19, "disagree": 0, "too_close_to_tell": 2}, "mean_difference": -1.05, "mean_absolute_difference_as_percent_of_the_mean_size": 28.5, "mean_absolute_difference_in_changes_between_members_as_percent_of_their_mean_size": 22.9}, "r2SCAN+rVV10 against r2SCAN": {"on_each_member's_sign": {"agree": 7, "disagree": 0}, "on_each_pair's_order": {"agree": 20, "disagree": 0, "too_close_to_tell": 1}, "mean_difference": 0.609, "mean_absolute_difference_as_percent_of_the_mean_size": 16.5, "mean_absolute_difference_in_changes_between_members_as_percent_of_their_mean_size": 4.0}}}, {"quantity": "the peak of the rigid traction, in GPa", "methods_and_checks": ["The work of separation is the energy to part the crystal at a cut, per unit area, and so is the sum of the two new faces' energies. The rigid one moves the two sides apart with no atom relaxed, and the traction is its slope with the opening. r²SCAN relaxed a member in VASP 6.6.1 (a patched build), and any other functional is a single point on its structures, strained to its own lattice but for HSE06 and r²SCAN+rVV10. The main method missed its check against published measurements, most of them taken from abstracts or at second hand: Griffith's toughness was off by 64% (1.3 MPa√m) at the median of 12 measured planes of metallic crystals, and too low in 9, as plastic flow adds to the real one, and the order was right in 60% of the pairs whose measurements differ by over 30%. The plane of lowest toughness was one that is seen to cleave most readily in 36 of 47 crystals."], "members": [{"member": "(1 1 1)", "r2SCAN": 22.4, "PBEsol": 23.7, "RPBE": 17.4, "r2SCAN+rVV10": 24.1}, {"member": "(1 0 0)", "r2SCAN": 23.6, "PBEsol": 24.9, "RPBE": 18.1, "r2SCAN+rVV10": 25.3}, {"member": "(1 1 0)", "r2SCAN": 22.5, "PBEsol": 24.0, "RPBE": 17.5, "r2SCAN+rVV10": 24.3}, {"member": "(3 1 1)", "r2SCAN": 22.8, "PBEsol": 24.4, "RPBE": 17.7, "r2SCAN+rVV10": 24.5}, {"member": "(2 1 0)", "r2SCAN": 22.9, "PBEsol": 24.2, "RPBE": 17.7, "r2SCAN+rVV10": 24.6}, {"member": "(2 1 1)", "r2SCAN": 22.4, "PBEsol": 23.8, "RPBE": 17.4, "r2SCAN+rVV10": 24.2}, {"member": "(3 1 0)", "r2SCAN": 22.9, "PBEsol": 24.4, "RPBE": 18.0, "r2SCAN+rVV10": 24.7}], "agreement": {"margin": 0.3, "all methods": {"on_each_member's_sign": {"agree": 7, "disagree": 0}, "on_each_pair's_order": {"agree": 8, "disagree": 0, "too_close_to_tell": 13}}, "PBEsol against r2SCAN": {"on_each_member's_sign": {"agree": 7, "disagree": 0}, "on_each_pair's_order": {"agree": 13, "disagree": 0, "too_close_to_tell": 8}, "mean_difference": 1.41, "mean_absolute_difference_as_percent_of_the_mean_size": 6.2, "mean_absolute_difference_in_changes_between_members_as_percent_of_their_mean_size": 30.0}, "RPBE against r2SCAN": {"on_each_member's_sign": {"agree": 7, "disagree": 0}, "on_each_pair's_order": {"agree": 8, "disagree": 0, "too_close_to_tell": 13}, "mean_difference": -5.1, "mean_absolute_difference_as_percent_of_the_mean_size": 22.4, "mean_absolute_difference_in_changes_between_members_as_percent_of_their_mean_size": 46.0}, "r2SCAN+rVV10 against r2SCAN": {"on_each_member's_sign": {"agree": 7, "disagree": 0}, "on_each_pair's_order": {"agree": 12, "disagree": 0, "too_close_to_tell": 9}, "mean_difference": 1.74, "mean_absolute_difference_as_percent_of_the_mean_size": 7.6, "mean_absolute_difference_in_changes_between_members_as_percent_of_their_mean_size": 12.0}}}, {"quantity": "Griffith's toughness at its least, in MPa√m", "methods_and_checks": ["The work of separation is the energy to part the crystal at a cut, per unit area, and so is the sum of the two new faces' energies. The rigid one moves the two sides apart with no atom relaxed, and the traction is its slope with the opening. r²SCAN relaxed a member in VASP 6.6.1 (a patched build), and any other functional is a single point on its structures, strained to its own lattice but for HSE06 and r²SCAN+rVV10. The main method missed its check against published measurements, most of them taken from abstracts or at second hand: Griffith's toughness was off by 64% (1.3 MPa√m) at the median of 12 measured planes of metallic crystals, and too low in 9, as plastic flow adds to the real one, and the order was right in 60% of the pairs whose measurements differ by over 30%. The plane of lowest toughness was one that is seen to cleave most readily in 36 of 47 crystals."], "members": [{"member": "(1 1 1)", "r2SCAN": 0.75}, {"member": "(1 0 0)", "r2SCAN": 0.73}, {"member": "(1 1 0)", "r2SCAN": 0.75}, {"member": "(3 1 1)", "r2SCAN": 0.78}, {"member": "(2 1 0)", "r2SCAN": 0.77}, {"member": "(2 1 1)", "r2SCAN": 0.78}, {"member": "(3 1 0)", "r2SCAN": 0.77}]}]}